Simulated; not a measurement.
{"formula": "Sc6CoCu5", "space_group": "Immm", "property": "magnetic ground state among collinear orders", "method": {"name": "r²SCAN", "program": "dft", "known_error": "On metals of V to Ni other than oxides and halides in our tests, it told rightly whether a magnet has a net moment or is an antiferromagnet in 82 of 96, made strong magnets' net moments 14% too large on average, and gave moments to 13 of 22 that have no magnetic order. Its competing phases and elements may have used any of our builds. Put on one zero, their energies agreed within 0.13 meV per atom in nine of ten, but about one magnetic run in fifty ended in another state."}, "notes": ["The moments are spins alone, and a site's is that within a sphere whose radius is about 0.4 of its atom's shortest bond.", "A label such as Sc1 counts that element's sites, in the structure's order.", "r²SCAN puts the magnetic metals Cr, Fe and Co too low in energy beside many of their compounds, so one that has been made can seem unstable, most of all where that element is among its competing phases.", "Plain r²SCAN's moments in the antiferromagnetic metals that we tested were about right where the measured ones are large, but 1 to 2 μB too high where those are about 2 μB or less. Plain r²SCAN also gives moments, small or large, to many metals that have no magnetic order."], "caution": "Some of these results are doubtful; see the notes after them.", "structure": {"cell": {"a": 4.551, "b": 6.465, "c": 13.666}, "sites": [["Sc", "4g", 0, 0.2443, 0], ["Sc", "8l", 0, 0.2532, 0.3356], ["Co", "2b", 0, 0.5, 0.5], ["Cu", "2c", 0.5, 0.5, 0], ["Cu", "4i", 0, 0, 0.1645], ["Cu", "4j", 0.5, 0, 0.3343]], "relaxed_in": "r²SCAN", "starting_structure": "a calculated one from the Alexandria database"}, "values": {"magnetic_order": "antiferromagnetic", "kind_of_order_is_decided_in_this_method": true, "net_moment_μB_per_formula_unit": 0.0, "site_moments_μB": {"Sc1": [0.09, -0.09], "Sc2": [0.06, -0.06], "Co": [1.35, -1.35]}, "list_of_orders": [{"order": "the ground state's order (spins opposed in none of the Co–Co pairs at 4.57 Å, all at 6.41 Å and half at 7.91 Å)", "energy_meV_per_magnetic_atom": -12.2}, {"order": "spins opposed in none of the Co–Co pairs at 4.57 Å, none at 6.41 Å and all at 7.91 Å", "energy_meV_per_magnetic_atom": -11.9}, {"order": "spins opposed in all of the Co–Co pairs at 4.57 Å, all at 6.41 Å and half at 7.91 Å", "energy_meV_per_magnetic_atom": -3.7}, {"order": "parallel spins", "energy_meV_per_magnetic_atom": 0}]}, "ground_state": {"method": "r²SCAN", "program": "dft", "energy_above_hull_meV_per_atom": 11}, "notes_on_the_results": {"notes": ["By their coarse meshes of k-points, the list's energies can be several meV off.", "Spins are parallel out to 4.55 Å, and opposed in all of the Co–Co pairs at 6.47 Å and in 2/3 at 7.90 Å. The spins form alternating (011) layers, 5.8 Å apart.", "This is the lowest state found from six collinear starts. The list's distances and energies, per Co, are from rougher runs with fewer k-points, on the structure relaxed from parallel spins. With the two compared states relaxed and with the full k-points, this state lies 19.6 meV per Co below parallel spins. The list leaves out further states, from +1.5 up."]}}